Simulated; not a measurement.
{"formula": "LiGaS2", "space_group": "Pna2_1", "property": "relaxed structure and ground state", "method": {"name": "PBE+D3", "program": "dft", "in_general": "The crystal is relaxed with density functional theory in a plane-wave PAW code, using PBE+D3, with spin. That is PBE, a GGA functional, with the D3(BJ) correction for dispersion forces. DFT starts from a learned potential's guess (PET-MAD or PET-OMat) where that lies near the starting structure, and from the starting structure too where the guess goes far. A few collinear magnetic orders are tried wherever a moment survives, and the relaxation keeps the starting symmetry unless such an order lowers it. All this is at 0 K, for perfectly ordered crystals, without zero-point energy, spin–orbit coupling or a Hubbard U."}, "structure": {"cell": {"a": 6.495, "b": 7.771, "c": 6.203}, "sites": [["Li", "4a", 0.0855, 0.1223, 0], ["Ga", "4a", 0.0753, 0.6258, 0.0032], ["S", "4a", 0.0699, 0.6201, 0.3728], ["S", "4a", 0.0909, 0.1325, 0.3846]], "relaxed_in": "PBE+D3", "starting_structure": "a measured one from the Crystallography Open Database", "before_relaxation": {"space_group": "Pna2_1", "cell": {"a": 6.513, "b": 7.863, "c": 6.218}, "sites": [["Li", "4a", 0.083, 0.123, 0], ["Ga", "4a", 0.0735, 0.626, 0.0068], ["S", "4a", 0.0662, 0.6164, 0.3734], ["S", "4a", 0.0944, 0.1367, 0.392]]}}, "values": {"volume_Å3_per_atom": 19.57, "density_g_per_cm3": 2.99, "formation_energy_eV_per_atom": -1.081, "band_gap_eV": 3.12, "least_direct_gap_eV": 3.12, "magnetic_order": "none"}, "measured": ["Measured at an unlisted temperature: a = 6.513 Å, b = 7.863 Å and c = 6.218 Å (Isaenko et al., Crystal Research and Technology 38, 379, 2003; COD 1531588). The relaxed volume is 1.7% smaller. In the measured cell, the relaxed fractional coordinates put every atom within 0.05 Å of its measured place."], "notes_on_the_results": {"notes": ["Relaxed LiGaS₂: space group Pna2_1, 16 atoms in the primitive cell, 19.57 Å³ per atom, 2.99 g/cm³", "Neighbours: Li has 4 S at 2.37 to 2.40 Å [LiS₄ tetrahedron]. Ga has 4 S (1 at 2.28 and 3 at 2.29 Å) [GaS₄ tetrahedron]. S1 has 2 Ga at 2.28 and 2.29 Å and 2 Li at 2.37 and 2.38 Å. S2 has 2 Ga at 2.29 Å and 2 Li at 2.39 and 2.40 Å. The shortest Li–Ga distance is 3.72 Å, Ga–Ga 3.78 Å and Li–Li 3.80 Å.", "Formation energy: −1.081 eV per atom, from bcc Li (space group Im-3m), α-Ga (space group Cmce) and orthorhombic S₈ (space group Fddd).", "Magnetism: no moments survive from a start with parallel spins.", "Band gap (PBE+D3): 3.12 eV, direct, at Γ."]}, "run_times": {"this_calculation": ["PBE+D3 single point, 2 runs (16 atoms): 7 s (36 k-points, spin-polarised) and 10 s (120 k-points) on 4 vCPUs (AMD EPYC).", "PBE+D3 relaxation (16 atoms, 36 k-points, 6 steps): 10 s on 4 vCPUs (AMD EPYC).", "PBE+D3 single point with band energies, 2 runs (16 atoms, 36 k-points): 6 s (bands at 4 k-points) and 14 s (bands at 55 k-points) on 4 vCPUs (AMD EPYC).", "s-dftd3, D3 dispersion energies at several volumes (16 atoms): 2 s on 4 vCPUs (AMD EPYC).", "Together these used 3.3 vCPU-minutes."]}}